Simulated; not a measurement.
{"formula": "Sc2V4O9", "space_group": "P2/c", "property": "surface energy and band edges", "of": {"face": "(0 0 1)", "termination": "V, with 3 O at 0.94 Å and Sc at 1.81 Å beneath it as cut"}, "method": {"name": "r²SCAN+U (U = 1 eV on V) on a slab, with HSE06 for the band edges that are marked so", "program": "dft", "known_error": "Magnets with a gap are untested, and on ten faces of other crystals ionisation energies were on average 0.8 eV too low in r²SCAN and 0.4 eV off in HSE06, and up to 1.7 and 1.1 too low. No slab in those tests had a U."}, "notes": ["The slab was started in the crystal's magnetic order, and no other was tried at the face.", "The moments are sizes, for each element's outermost atoms, however deep those lie. Each is within a sphere whose radius is about 0.4 of its atom's shortest bond, so a change in that bond at the face changes the value by that alone.", "The cut breaks 26.2 V–O (2.00 to 2.08 Å) bonds per nm², for the two new faces together.", "The slab is bare and stoichiometric. A learned potential (PET-OMat) chose its cut and starting positions, from which r²SCAN+U relaxed it, with its middle held. A reconstruction may have been missed.", "The remaining notes are on the crystal's structure and ground state.", "In our tests on oxides, the gap in r²SCAN with a U missed measured ones by 0.5 eV on average, and was about as often too wide as too narrow.", "r²SCAN+U can choose the wrong magnetic order, or give one to a crystal that really has none.", "With a U, an order of the d orbitals can distort a crystal far more than it really does."], "caution": "Some of these results are doubtful; see the notes after them.", "values": {"surface_energy_J_per_m2": 1.61, "ionisation_energy_eV": 4.3, "electron_affinity_eV": 3.26, "ionisation_energy_hse06_eV": 4.91, "electron_affinity_hse06_eV": 2.55, "gap_at_face_eV": 1.04, "tensile_surface_stress_averaged_over_directions_N_per_m": -1.6, "outer_atoms_move_out_from_slab_middle_A": {"V": -0.55}, "moment_within_spheres_of_topmost_atoms_μB": {"V": 1.27}, "their_moment_within_spheres_in_the_crystal_μB": {"V": 1.48}}, "structure": {"cell": {"a": 8.897, "b": 5.155, "c": 16.529, "beta": 122.29}, "sites": [["Sc", "4g", 0.1063, 0.2486, 0.3553], ["Sc", "4g", 0.3924, 0.2433, 0.6449], ["V", "4g", 0.0667, 0.2545, 0.9857], ["V", "4g", 0.2337, 0.2461, 0.8147], ["V", "4g", 0.2696, 0.2568, 0.1856], ["V", "4g", 0.4326, 0.2577, 0.0156], ["O", "2e", 0, 0.9419, 0.25], ["O", "2f", 0.5, 0.435, 0.25], ["O", "4g", 0.022, 0.1009, 0.0824], ["O", "4g", 0.154, 0.407, 0.2496], ["O", "4g", 0.1589, 0.4402, 0.5832], ["O", "4g", 0.1862, 0.3856, 0.9193], ["O", "4g", 0.3137, 0.1106, 0.0835], ["O", "4g", 0.3431, 0.0496, 0.4197], ["O", "4g", 0.3452, 0.0936, 0.7521], ["O", "4g", 0.4835, 0.4138, 0.9164]], "relaxed_in": "r²SCAN+U (U = 1 eV on V)", "starting_structure": "a calculated one from the Alexandria database", "slab": {"atoms": 240, "thickness_A": 27.9, "surface_cell": {"a": 8.9, "b": 10.31, "gamma": 90.0}}}, "ground_state": {"method": "r²SCAN+U", "program": "dft", "energy_above_hull_meV_per_atom": 36, "magnetic_order": "antiferromagnetic"}, "notes_on_the_results": {"notes": ["In HSE06 the crystal and the slab may have their open shells in different states, so its band edges are less sure.", "In the slab's middle, the orbitals that have a U started from the crystal's own filling. Near its faces they went on from a thinner slab's, which had started from that too. The free atoms were slightly shaken. Some or all of the outer V ions ended in another filling than the crystal's. The outer ions' other fillings weren't searched, and one may lie lower.", "Another cut of this face, which the learned potential puts about as low or lower, wasn't calculated to the end or failed a check.", "The remaining notes are on the crystal's structure and ground state.", "The crystal's relaxation began in space group P-3c1 with 30 atoms in the primitive cell, and didn't keep that symmetry.", "Against the structure on which the magnetic orders were first compared, the lowest one's relaxation shifts atoms by up to 0.07 Å."]}, "run_times": {"this_property": ["The learned potential PET-OMat, first guess at the structure, which DFT may not use (120 atoms): 32 s on 4 vCPUs (AMD EPYC).", "The learned potential PET-OMat, screening and relaxations of candidate slabs, 4 runs: from 13 s (at most 96 atoms) to 4.4 min (at most 200 atoms, 2 faces) on 16 vCPUs, summing to 7.8 min.", "r²SCAN+U single point, with its SCF unconverged, 2 runs (240 atoms, 6 k-points, spin-polarised, cell with vacuum): 4.6 to 15 h each on 32 vCPUs (Intel Xeon).", "r²SCAN+U single point, out of memory (240 atoms, 6 k-points, spin-polarised, cell with vacuum): 39 s on 32 vCPUs (Intel Xeon).", "r²SCAN+U relaxation in a fixed cell, 6 runs (120 atoms, spin-polarised): from 7.5 min (18 k-points, 6 steps) to 38 min (4 k-points, cell with vacuum, 21 steps) on 16 vCPUs, summing to 1.9 h.", "r²SCAN+U relaxation in a fixed cell, 3 runs (spin-polarised, 6 steps): from 18 min (120 atoms, 48 k-points) to 51 min (240 atoms, 9 k-points, cell with vacuum) on 32 vCPUs (Intel Xeon), summing to 99 min.", "r²SCAN+U single point, 9 runs (120 atoms, spin-polarised): from 75 s (12 k-points) to 8.7 min (12 k-points, cell with vacuum) on 16 vCPUs, summing to 40 min.", "r²SCAN+U single point, 2 runs (240 atoms, 12 k-points, spin-polarised, cell with vacuum): 15 to 22 min each on 32 vCPUs (Intel Xeon).", "r²SCAN+U single point with band energies, 2 runs (240 atoms, 12 k-points, bands at 17 k-points, spin-polarised, cell with vacuum): 34 min each on 32 vCPUs (Intel Xeon).", "r²SCAN+U single point with band energies, 2 runs (120 atoms, bands at 1 k-point, spin-polarised): 1.9 min (4 k-points) and 2.0 min (8 k-points) on 16 vCPUs (Intel Xeon).", "HSE06 single point with band energies (120 atoms, 4 k-points, bands at 1 k-point, spin-polarised): 5.1 min on 32 vCPUs (Intel Xeon).", "HSE06 single point, with its SCF unconverged, 2 runs (120 atoms, 4 k-points, spin-polarised, cell with vacuum): 46 to 59 min each on 32 vCPUs (Intel Xeon).", "HSE06 single point, 2 runs (120 atoms, 4 k-points, spin-polarised, cell with vacuum): 6.6 to 10 h each on 32 vCPUs (Intel Xeon).", "Together these used 1393 vCPU-hours.", "These runs were for 4 cuts of its faces together."]}}